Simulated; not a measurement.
{"material": "amorphous Si₃₈Te₃₇Se₂₅", "family": "selector and phase-change alloys", "design": {"base": "Te", "second": "Se", "second_percent": 25, "third": "Si", "third_percent": 38, "fourth": null, "fourth_percent": 0}, "nominal_atomic_percent": {"Se": 25.0, "Si": 38.0, "Te": 37.0}, "method": "One cell of this glass, which learned potentials quenched from the melt and DFT then relaxed. One cell's values scatter about the glass's. The melts were cooled under a load, which was chosen to bring six trial glasses near their measured densities. So fast a quench leaves more disorder than a real glass has, and the composition may really crystallise or unmix. VASP then calculated the cells in r²SCAN+rVV10 at one k-point, without spin. A cell counts as relaxed if no force is over 0.15 eV/Å. A learned potential proposes how the ions follow a strain or a field, and directions in which it slides are pinned. That can leave one cell's modulus a fifth too high. The moduli are Voigt's averages, an upper bound. Neighbours are counted within 0.4 Å of the sum of their covalent radii but not across four-membered rings, and their means are over the atoms. The mean bond length averages each kind of bond's median. The formation energy is from the elements' crystals and molecules, whose runs had their own cutoff and k-meshes, with no correction. The electrons' responses are plain r²SCAN's. The spectrum is of independent electrons on a finer mesh, with the empty bands raised by HSE06's shift. Tauc's line is fitted where α is 100,000 to 400,000 per cm. The index is at 1550 nm, from that spectrum alone. The index leaves out the defects' absorption, below the Tauc gap or under 0.25 eV in r²SCAN. A nearly gapless cell's index can be a fifth from the others'.", "check_against_measurements": {"summary": "Against measurements on chalcogenide films and glasses, this method's mean error, and its root-mean-square error in a change, were: density 3% low and 4% (32 cases, and 1 with no value); Young's modulus 14% low and 20% (32 cases); index 7% high and 11% (18 cases); dielectric constant κ 4% high and 24% (8 cases, and 2 with no value); Tauc gap 22% low and 29% (27 cases). Over amorphous materials of all sorts, they were 1% high and 2% for 50 bond lengths, and 1% high and 13% for 53 coordination numbers. Between like materials the Tauc gap did no better than predicting no change. There were too few cases to judge dielectric constant κ. No formation energy or thermal conductivity was compared.", "properties": {"density": {"bar": "met", "least_change_taken_as_resolved": "10%"}, "Young's modulus": {"bar": "missed, with an error in a change of 20%, against a bar of 13% and 44% for predicting no change", "least_change_taken_as_resolved": "22%"}, "refractive index": {"bar": "missed, with an error in a change of 11%, against a bar of 3.5% and 22% for predicting no change", "least_change_taken_as_resolved": "13%"}, "mean bond length": {"bar": "missed, with an error in a change of 2.7% among films, against a bar of 2% and 22% for predicting no change", "least_change_taken_as_resolved": "4%"}, "mean coordination number": {"bar": "missed, with an error in a change of 13% (15% among films), against a bar of 10% and 69% for predicting no change", "least_change_taken_as_resolved": "17%"}}, "failed": {"Tauc gap, between like materials": "an error in a change of 29%, against a bar of 9% and 24% for predicting no change"}}, "atoms_in_the_cell": {"Se": 25, "Si": 38, "Te": 37}, "density_g_per_cm3": 3.784, "youngs_modulus_gpa": 15.338, "mean_coordination": 2.78, "mean_bond_length_angstrom": 2.433, "formation_energy_ev_per_atom": -0.124, "bulk_modulus_gpa": 11.973, "shear_modulus_gpa": 5.961, "failures": [], "structure_from_the_learned_potential": {"cubic_cell_side_angstrom": 15.0, "positions_angstrom": {"Se": [[12.238, 7.985, 13.164], [0.447, 5.3, 3.347], [8.847, 7.219, 14.775], [14.474, 9.632, 5.985], [8.825, 1.138, 13.605], [12.229, 6.992, 5.241], [8.175, 0.557, 6.437], [6.013, 13.275, 2.646], [9.797, 12.61, 14.045], [12.807, 11.782, 1.389], [2.395, 11.671, 4.743], [9.483, 7.669, 7.567], [0.47, 7.116, 14.996], [0.815, 8.926, 11.856], [4.118, 1.658, 8.136], [4.051, 2.931, 11.475], [1.054, 13.631, 1.097], [2.554, 10.204, 0.387], [5.082, 13.191, 6.66], [6.189, 11.215, 14.348], [8.86, 3.887, 1.738], [8.757, 13.318, 9.397], [13.063, 11.529, 12.631], [4.62, 14.096, 10.485], [5.842, 11.002, 10.436]], "Si": [[1.174, 0.774, 10.697], [13.977, 10.911, 14.609], [14.109, 2.574, 8.013], [8.083, 9.61, 3.794], [2.934, 12.364, 6.876], [7.577, 12.816, 13.432], [6.985, 14.91, 14.343], [10.218, 1.465, 6.975], [3.186, 2.089, 13.423], [14.247, 7.369, 6.307], [4.462, 5.511, 14.846], [13.981, 3.786, 4.234], [7.182, 0.0, 1.701], [6.823, 11.428, 1.546], [13.155, 0.515, 8.643], [0.071, 11.12, 11.616], [8.072, 9.474, 7.613], [5.264, 14.677, 8.37], [1.137, 11.852, 14.66], [3.465, 1.071, 10.244], [7.464, 9.479, 9.898], [10.182, 2.264, 9.223], [13.686, 8.581, 14.868], [13.759, 13.856, 1.219], [1.88, 8.538, 13.922], [6.597, 3.809, 1.589], [1.106, 6.259, 5.311], [12.333, 4.733, 5.628], [11.023, 6.5, 14.365], [7.738, 12.149, 11.123], [7.896, 6.88, 6.139], [7.528, 0.114, 8.6], [12.866, 4.566, 7.899], [10.162, 14.73, 14.892], [8.696, 4.953, 14.723], [0.022, 14.206, 9.267], [1.772, 9.779, 5.851], [5.58, 6.557, 8.248]], "Te": [[5.896, 8.521, 6.572], [4.428, 0.002, 14.137], [9.621, 0.013, 2.342], [0.86, 1.201, 13.177], [2.235, 4.606, 6.857], [0.298, 2.251, 5.741], [9.233, 10.808, 1.916], [3.162, 6.428, 8.796], [0.601, 3.115, 9.904], [2.862, 10.161, 8.115], [6.809, 7.085, 10.404], [8.743, 7.144, 3.81], [2.666, 3.804, 0.208], [10.218, 3.358, 5.237], [6.41, 3.968, 13.921], [6.753, 4.77, 6.871], [5.724, 1.832, 2.769], [11.816, 14.523, 6.769], [1.949, 12.547, 12.381], [12.138, 5.817, 1.513], [13.341, 0.015, 3.385], [10.571, 4.299, 13.223], [12.6, 0.198, 14.344], [5.672, 9.721, 2.98], [13.265, 2.524, 2.158], [14.384, 11.745, 9.286], [10.788, 4.695, 9.306], [4.038, 7.373, 13.195], [9.394, 10.214, 11.298], [8.64, 11.12, 5.802], [1.235, 14.224, 7.06], [5.489, 6.02, 2.1], [7.793, 2.178, 10.022], [2.72, 7.957, 4.436], [14.046, 6.667, 8.716], [11.717, 0.878, 10.677], [12.598, 8.461, 2.117]]}}, "structure_relaxed_by_dft": {"cubic_cell_side_angstrom": 15.046, "positions_angstrom": {"Se": [[12.453, 8.079, 13.373], [0.392, 5.273, 3.403], [9.132, 6.805, 14.18], [14.547, 9.608, 6.092], [8.949, 1.132, 13.598], [12.228, 7.003, 5.359], [8.148, 0.63, 6.453], [6.077, 13.289, 2.524], [9.843, 12.602, 14.064], [12.838, 11.938, 1.447], [2.418, 11.628, 4.75], [9.42, 7.668, 7.585], [0.575, 7.324, 0.249], [0.911, 9.015, 12.048], [4.019, 1.605, 8.071], [4.056, 2.908, 11.433], [1.038, 13.808, 1.172], [2.622, 10.421, 0.496], [5.072, 13.224, 6.635], [6.297, 11.226, 14.297], [9.019, 3.921, 1.595], [8.731, 13.389, 9.362], [13.172, 11.626, 12.761], [4.572, 14.128, 10.46], [5.845, 11.103, 10.456]], "Si": [[1.148, 0.783, 10.657], [14.055, 11.036, 14.772], [14.069, 2.564, 8.092], [8.131, 9.576, 3.735], [2.94, 12.388, 6.862], [7.629, 12.898, 13.441], [7.063, 15.005, 14.32], [10.18, 1.54, 7.033], [3.177, 2.158, 13.419], [14.287, 7.347, 6.359], [4.262, 5.372, 0.004], [13.944, 3.793, 4.304], [7.245, 15.046, 1.616], [6.897, 11.435, 1.467], [13.142, 0.507, 8.72], [0.131, 11.18, 11.774], [8.028, 9.486, 7.586], [5.22, 14.714, 8.351], [1.161, 12.011, 14.807], [3.426, 1.073, 10.223], [7.435, 9.572, 9.872], [10.145, 2.264, 9.313], [13.79, 8.71, 0.072], [13.788, 14.003, 1.254], [1.966, 8.686, 14.134], [6.774, 3.896, 1.392], [1.088, 6.234, 5.343], [12.309, 4.741, 5.712], [11.33, 6.391, 14.416], [7.743, 12.257, 11.125], [7.88, 6.888, 6.07], [7.485, 0.14, 8.6], [12.795, 4.532, 7.992], [10.241, 14.738, 14.886], [9.082, 4.437, 14.318], [0.005, 14.239, 9.269], [1.793, 9.75, 5.89], [5.527, 6.646, 8.209]], "Te": [[5.888, 8.559, 6.489], [4.506, 0.078, 14.086], [9.683, 14.978, 2.278], [0.876, 1.129, 13.13], [2.216, 4.583, 6.89], [0.202, 2.224, 5.813], [9.312, 10.751, 1.858], [3.106, 6.476, 8.755], [0.495, 3.138, 9.993], [2.903, 10.191, 8.145], [6.65, 7.23, 10.407], [8.78, 7.106, 3.751], [2.197, 3.93, 14.905], [10.176, 3.424, 5.274], [6.344, 4.284, 13.91], [6.66, 4.821, 6.843], [5.861, 1.87, 2.596], [11.775, 14.637, 6.818], [1.992, 12.651, 12.502], [12.127, 6.02, 1.732], [13.339, 0.088, 3.426], [11.608, 4.016, 13.687], [12.673, 0.233, 14.384], [5.742, 9.697, 2.858], [13.115, 2.601, 2.231], [14.506, 11.758, 9.417], [10.756, 4.696, 9.45], [4.109, 7.485, 13.629], [9.389, 10.299, 11.265], [8.69, 11.092, 5.761], [1.106, 14.143, 6.982], [5.158, 5.614, 2.356], [7.74, 2.184, 10.064], [2.72, 7.92, 4.472], [14.046, 6.596, 8.775], [11.662, 0.82, 10.733], [12.716, 8.638, 2.331]]}}, "run_times": ["melt and quench on a learned NEP in LAMMPS, and an anneal on PET-MAD-S 1.6, 6 runs (100 atoms): 697 to 764 s each on 4 vCPUs (AMD EPYC).", "r²SCAN+rVV10 relaxation in VASP, 6 runs (100 atoms): 207 to 1,404 s each on 16 vCPUs (AMD EPYC, Intel Xeon).", "r²SCAN response to a field in VASP, 4 runs (100 atoms): 1,124 to 1,487 s each on 16 vCPUs (Intel Xeon).", "r²SCAN+rVV10 force constants in VASP, 4 runs (100 atoms): 424 to 821 s each on 16 vCPUs (AMD EPYC).", "r²SCAN+rVV10 elastic constants in VASP, 6 runs (100 atoms): 820 to 1,220 s each on 16 vCPUs (AMD EPYC, Intel Xeon).", "HSE06 levels in VASP, 4 runs (100 atoms): 105 to 187 s each on 16 vCPUs (AMD EPYC, Intel Xeon).", "r²SCAN optical spectrum in VASP, 4 runs (100 atoms): 370 to 705 s each on 16 vCPUs (AMD EPYC)."]}